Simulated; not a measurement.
{"formula": "La2Rh7", "space_group": "P6_3/mmc", "property": "electric field gradients and quadrupole couplings", "method": {"name": "r²SCAN", "program": "dft", "known_error": "In our tests on 74 crystals, 83 quadrupole couplings of various elements lay typically 10% from the measured ones, and within 25% four times in five, though small ones can be far off."}, "notes": ["The gradients are for atoms at rest. Vzz is the tensor's principal value of largest size. A coupling is the size of eQVzz/h, for the isotope's tabulated quadrupole moment Q (Stone, IAEA, INDC(NDS)-0833, 2021). A site's number counts its element's sites in the structure's order."], "caution": "Some of these results are doubtful; see the notes after them.", "values": {"sites": {"La1": {"Vzz_1e21_V_per_m2": 0.9, "asymmetry": 0.0, "Vzz_axis": "along c", "isotope": "139La", "quadrupole_coupling_size_MHz": 4.46, "highest_NQR_line_MHz": 0.955}, "La2": {"Vzz_1e21_V_per_m2": 9.35, "asymmetry": 0.0, "Vzz_axis": "along c", "isotope": "139La", "quadrupole_coupling_size_MHz": 46.6, "highest_NQR_line_MHz": 9.98}, "Rh1": {"Vzz_1e21_V_per_m2": -7.37, "asymmetry": 0.0}, "Rh2": {"Vzz_1e21_V_per_m2": 0.52, "asymmetry": 0.0}, "Rh3": {"Vzz_1e21_V_per_m2": -1.48, "asymmetry": 0.0}, "Rh4": {"Vzz_1e21_V_per_m2": null}, "Rh5": {"Vzz_1e21_V_per_m2": -3.5, "asymmetry": 0.07}}}, "structure": {"cell": {"a": 5.301, "c": 26.343}, "sites": [["La", "4f", "1/3", "2/3", 0.0299], ["La", "4f", "1/3", "2/3", 0.1744], ["Rh", "2a", 0, 0, 0], ["Rh", "4e", 0, 0, 0.1676], ["Rh", "4f", "1/3", "2/3", 0.6671], ["Rh", "6h", 0.8336, 0.6672, 0.25], ["Rh", "12k", 0.1666, 0.3332, 0.5864]], "relaxed_in": "r²SCAN", "starting_structure": "a calculated one from the Materials Project"}, "ground_state": {"method": "r²SCAN", "program": "dft", "energy_above_hull_meV_per_atom": 9, "magnetic_order": "none"}, "notes_on_the_results": {"notes": ["In 10²¹ V/m², Vzz comes out as +0.25 (asymmetry 0.57) at Rh4. That isn't given as a value, since it changes much with the k-points.", "At Rh1, Rh2, Rh3 and Rh5, a coarser mesh of k-points may change the gradient by up to a quarter, or by 0.04 × 10²¹ V/m² where it is small."]}, "run_times": {"this_property": ["r²SCAN single point with electric field gradients, 2 runs (36 atoms): 44 s (128 k-points) and 49 s (200 k-points) on 16 vCPUs (Intel Xeon)."]}}